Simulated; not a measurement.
{"formula": "Rb2K2Sb2O5", "space_group": "Cm", "property": "Mössbauer parameters", "of": {"nucleus": "121Sb"}, "method": {"name": "r²SCAN", "program": "dft", "known_error": "In our tests its isomer shifts missed 16 measured ones by 0.5 mm/s on average, and its quadrupole couplings missed 83 measured ones of various elements, three of them Sb's, by 10% in the median."}, "notes": ["The parameters are for atoms at rest. Velocities are for the γ ray of 37.13 keV. The coupling is eQVzz, for the ground level's tabulated quadrupole moment Q of −543 mb (Stone, IAEA, INDC(NDS)-0833, 2021). A site's number counts its element's sites in the structure's order.", "The isomer shift is against InSb, from the density at the nucleus by a straight line that is fitted to the measured shifts of 16 sites. In our tests that line put InSb itself at +0.47 mm/s, and not at zero. How well it ranks similar crystals hasn't been tested.", "Spin–orbit coupling is left out, which can move the gradients at and beside Sb. In our tests it moved some heavy elements' by next to nothing, and Bi's in Bi₂Se₃ by over half.", "Where the asymmetry is near 1, the signs and Vzz's axis say little.", "The remaining notes are on the crystal's structure and ground state.", "The gap in r²SCAN is typically 20 to 30% too narrow, by our tests."], "structure": {"cell": {"a": 9.935, "b": 6.543, "c": 7.689, "beta": 97.77}, "sites": [["Rb", "2a", 0, 0, 0], ["Rb", "2a", 0.3282, 0, 0.3594], ["K", "2a", -0.003, 0, 0.5054], ["K", "2a", 0.6607, 0, 0.6454], ["Sb", "2a", 0.3579, 0, 0.8433], ["Sb", "2a", 0.6617, 0, 0.1909], ["O", "2a", 0.5545, 0, 0.9512], ["O", "4b", 0.0803, 0.2756, 0.2969], ["O", "4b", 0.3745, 0.2265, 0.6907]], "relaxed_in": "r²SCAN", "starting_structure": "a calculated one from the Open Quantum Materials Database"}, "values": {"sites": {"Sb1": {"isomer_shift_mm_per_s": 0.51, "quadrupole_coupling_mm_per_s": 14.33, "Vzz_1e21_V_per_m2": -32.7, "asymmetry": 0.81, "Vzz_axis": "at 55° to its shortest bond (to O)"}, "Sb2": {"isomer_shift_mm_per_s": 0.58, "quadrupole_coupling_mm_per_s": 14.6, "Vzz_1e21_V_per_m2": -33.3, "asymmetry": 0.79, "Vzz_axis": "at 55° to its shortest bond (to O)"}}, "mean_isomer_shift_mm_per_s": 0.54}, "ground_state": {"method": "r²SCAN", "program": "dft", "energy_above_hull_meV_per_atom": 14, "magnetic_order": "none"}, "notes_on_the_results": {"notes": ["By Löwdin's projections, Sb1's valence shell holds 1.52 s and 2.23 p electrons, of which the p orbital along the axis of Vzz holds 0.99 electrons, and the two across it 0.62 each on average; Sb2's valence shell holds 1.52 s and 2.22 p electrons, of which the p orbital along the axis of Vzz holds 1.00 electrons, and the two across it 0.61 each on average. These counts move charge from anions to cations, so they compare only between sites with like neighbours, and to about 0.03 electron. In our tests such counts followed large changes of a gradient, but not always those of about 10%. In a few test crystals an s electron was worth about −19 mm/s of shift, and a p electron +1."]}, "run_times": {"this_property": ["r²SCAN single point with electric field gradients (11 atoms, 180 k-points): 41 s on 4 vCPUs (Intel Xeon).", "r²SCAN single point (11 atoms, 180 k-points): 64 s on 4 vCPUs (Intel Xeon).", "Together these used 7.0 vCPU-minutes."]}}